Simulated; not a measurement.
{"material": "amorphous Ge₃₅Sb₂₆Se₃₉", "nominal_atomic_percent": {"Ge": 35.0, "Sb": 26.0, "Se": 39.0}, "how_its_cells_were_made": "A learned potential (a NEP) cooled 6 melts of about 100 atoms (starting temperature 1200 K) at 0.7 K/ps, under 0.3 GPa, and another, PET-MAD, annealed them. VASP, in r²SCAN+rVV10 without spin, then relaxed each glass's atoms and volume at 0 K. The melts were cooled under a load, which was chosen to bring six trial glasses near their measured densities. So fast a quench leaves more disorder than a real glass has, and the composition may really crystallise or unmix.", "cell": "Number 6 of 6. One cell's values scatter about the glass's.", "atoms_in_the_cell": {"Ge": 35, "Sb": 26, "Se": 39}, "structure": {"method": "A learned potential's quench, last relaxed in r²SCAN+rVV10 by our DFT code.", "cubic_cell_side_angstrom": 14.128, "positions_angstrom": {"Ge": [[5.43, 2.04, 8.39], [6.74, 6.78, 1.88], [13.52, 2.47, 10.95], [9.6, 2.92, 11.35], [5.63, 10.72, 3.97], [10.71, 7.93, 2.38], [9.62, 2.14, 3.21], [13.48, 13.78, 6.67], [11.07, 12.25, 9.19], [12.81, 10.66, 10.35], [0.57, 14.03, 13.16], [7.82, 10.91, 9.64], [14.02, 6.03, 7.67], [9.87, 11.73, 12.62], [1.37, 7.21, 3.86], [4.69, 2.79, 6.11], [5.79, 1.89, 12.27], [8.06, 10.03, 1.11], [6.1, 4.1, 4.48], [8.94, 6.24, 2.86], [7.56, 13.28, 10.1], [8.22, 4.35, 13.84], [11.45, 5.66, 13.02], [4.66, 7.28, 9.14], [2.68, 3.11, 13.92], [13.67, 7.1, 9.93], [2.81, 7.45, 5.87], [12.64, 14.0, 4.36], [6.37, 0.47, 3.64], [5.02, 6.16, 3.47], [6.03, 8.74, 0.59], [2.9, 6.4, 2.04], [10.02, 6.21, 6.68], [4.7, 8.19, 12.69], [1.09, 10.7, 5.48]], "Sb": [[3.74, 1.2, 10.27], [8.78, 4.47, 4.89], [11.41, 9.88, 4.05], [4.28, 1.09, 0.39], [13.48, 12.9, 1.12], [10.77, 4.53, 8.71], [12.97, 2.67, 2.16], [4.51, 10.64, 11.7], [13.29, 5.73, 4.17], [6.98, 0.01, 7.66], [7.2, 3.76, 9.38], [11.1, 0.85, 0.87], [1.89, 3.33, 10.04], [2.61, 5.48, 7.75], [1.57, 10.53, 11.48], [12.21, 7.69, 6.04], [4.79, 12.27, 7.23], [0.12, 9.53, 3.34], [2.53, 13.09, 8.95], [8.28, 12.6, 0.53], [0.7, 0.63, 2.91], [6.4, 5.86, 7.55], [5.41, 10.01, 9.01], [1.89, 11.35, 1.79], [2.31, 7.1, 13.47], [10.28, 12.83, 2.77]], "Se": [[1.11, 9.46, 13.84], [8.69, 9.87, 11.57], [6.2, 13.57, 11.97], [1.71, 8.12, 10.42], [9.92, 4.65, 1.32], [2.3, 4.06, 1.96], [3.26, 4.48, 12.02], [9.01, 5.4, 11.84], [9.86, 13.59, 10.95], [12.13, 11.11, 12.7], [11.6, 0.19, 8.07], [5.76, 12.76, 2.3], [9.05, 2.82, 7.7], [5.91, 6.81, 11.17], [12.7, 6.72, 1.79], [8.18, 2.01, 13.38], [5.08, 7.87, 5.17], [11.71, 8.42, 10.04], [8.68, 0.08, 4.51], [13.1, 3.76, 7.9], [13.6, 11.44, 7.08], [13.94, 13.96, 10.96], [9.81, 8.59, 0.26], [1.43, 0.68, 7.38], [0.43, 2.32, 13.49], [6.07, 5.03, 0.31], [7.95, 9.72, 3.48], [8.37, 7.52, 7.82], [2.19, 9.38, 7.1], [4.32, 9.61, 2.08], [4.48, 0.63, 5.11], [2.52, 3.72, 5.78], [2.48, 12.24, 4.39], [6.39, 2.58, 2.51], [9.38, 11.14, 7.84], [2.86, 13.32, 13.32], [13.55, 5.38, 11.55], [11.76, 2.23, 4.58], [11.48, 3.11, 12.96]]}}, "density": {"method": "The volume that VASP's r²SCAN+rVV10 gave after the learned potential's quench.", "known_error": "It was about 4% under the measured density in 32 chalcogenide glasses and films.", "g_per_cm3": 5.17}, "thermal_conductivity": {"method": "Calculated by the harmonic theory of Allen and Feldman, in r²SCAN+rVV10 without spin, by our plane-wave PAW DFT code. That relaxed the cell's atoms again at its volume, to 0.003 eV/Å, and found its force constants by perturbation theory, at 300 eV and Γ. They were interpolated to 4×4×4 wavevectors. The long-ranged forces of the Born charges are left out in this cell, and the levels there are smeared by 0.05 eV. A mode's diffusivity sums its couplings to the others by the heat flux, and we gave that sum's delta function a Gaussian's standard deviation of 0.39 meV, which is four spacings of the lower half of the modes. The modes have Bose–Einstein statistics, and the structure is frozen at every temperature. Anharmonicity, the long free paths of sound waves, any electrons' heat and a film's interfaces are left out.", "known_error": "It usually reads low, and it failed its check on changes. For about 35 chalcogenide glasses and films at room temperature, it gave a median of about 0.75 of the measured value, and 0.6 to 1.15 for eight in ten. Most bulk selenides read about 0.7, as did Ge₂Sb₂Te₅, the best-measured film, while one laboratory's films and two Te-rich glasses mostly read high. It followed the changes among bulk Ge–Ga–Se glasses, but among like tellurides it did worse than assuming none. Other temperatures are unchecked, and many such glasses soften or crystallise below 600 K.", "cautions": ["Some of these results are doubtful; see the notes after them."], "at_300_k_w_per_m_k": 0.185, "along_x_y_and_z_at_300_k_w_per_m_k": [0.183, 0.209, 0.163], "by_temperature_w_per_m_k": {"100 K": 0.17, "150 K": 0.179, "200 K": 0.182, "250 K": 0.184, "300 K": 0.185, "400 K": 0.186, "500 K": 0.186, "600 K": 0.187}, "notes_on_the_results": {"cautions": ["In this cell, some interpolated modes away from Γ are imaginary, and are left out.", "In this cell, halving or doubling the Gaussian changes the value at 300 K by 19%.", "In this cell, halving or doubling the Gaussian changes the value at 100 K by 22%.", "Its response to a field was very uneven, or off by over 10% by the program's estimate, so it was run again without the field."]}}, "run_times": ["r²SCAN+rVV10 relaxation, perturbation theory with a field and Allen–Feldman sums in our DFT code (100 atoms): 1,116 s on 16 vCPUs (AMD EPYC).", "r²SCAN+rVV10 relaxation, perturbation theory and Allen–Feldman sums in our DFT code (100 atoms): 792 s on 16 vCPUs (AMD EPYC)."]}